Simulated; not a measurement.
{"formula": "Zr4Ga5Al", "space_group": "P4/m", "property": "electric field gradients and quadrupole couplings", "method": {"name": "r²SCAN", "program": "dft", "known_error": "In our tests on 74 crystals, 83 quadrupole couplings of various elements lay typically 10% from the measured ones, and within 25% four times in five, though small ones can be far off."}, "notes": ["The gradients are for atoms at rest. Vzz is the tensor's principal value of largest size. A coupling is the size of eQVzz/h, for the isotope's tabulated quadrupole moment Q (Stone, IAEA, INDC(NDS)-0833, 2021). A site's number counts its element's sites in the structure's order."], "caution": "Some of these results are doubtful; see the notes after them.", "structure": {"cell": {"a": 6.64, "c": 4.174}, "sites": [["Zr", "4j", 0.1937, 0.3645, 0], ["Ga", "1a", 0, 0, 0], ["Ga", "4k", 0.1062, 0.6749, 0.5], ["Al", "1d", 0.5, 0.5, 0.5]], "relaxed_in": "r²SCAN", "starting_structure": "a calculated one from the Open Quantum Materials Database"}, "values": {"sites": {"Zr": {"Vzz_1e21_V_per_m2": -4.29, "asymmetry": 0.76, "isotope": "91Zr", "quadrupole_coupling_size_MHz": 18.2, "highest_NQR_line_MHz": 5.02}, "Ga1": {"Vzz_1e21_V_per_m2": 13.0, "asymmetry": 0.0, "isotope": "69Ga", "quadrupole_coupling_size_MHz": 53.8, "highest_NQR_line_MHz": 26.9}, "Ga2": {"Vzz_1e21_V_per_m2": -8.22, "asymmetry": 0.92, "isotope": "69Ga", "quadrupole_coupling_size_MHz": 34.0, "highest_NQR_line_MHz": 19.3}, "Al": {"Vzz_1e21_V_per_m2": -2.6, "asymmetry": 0.0, "Vzz_axis": "along c", "isotope": "27Al", "quadrupole_coupling_size_MHz": 9.23, "highest_NQR_line_MHz": 2.77}}}, "ground_state": {"method": "r²SCAN", "program": "dft", "energy_above_hull_meV_per_atom": 91, "magnetic_order": "none"}, "notes_on_the_results": {"notes": ["By Löwdin's projections, Al's p orbital along the axis of Vzz holds 0.92 electrons, and the two across it 0.69 each on average. These counts move charge from anions to cations, so they compare only between sites with like neighbours, and to about 0.03 electron. In our tests such counts followed large changes of a gradient, but not always those of about 10%.", "At Zr, Ga1 and Ga2, a coarser mesh of k-points may change the gradient by up to a quarter, or by 0.04 × 10²¹ V/m² where it is small.", "Where the asymmetry is near 1, Vzz's sign and axis say little."]}, "run_times": {"this_property": ["r²SCAN single point with electric field gradients, 2 runs (10 atoms): 11 s (980 k-points) and 20 s (2,106 k-points) on 16 vCPUs (AMD EPYC).", "r²SCAN single point (10 atoms, 504 k-points): 27 s on 4 vCPUs (AMD EPYC).", "Together these used 10 vCPU-minutes."]}}